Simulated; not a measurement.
{"formula": "ScSbSe3", "space_group": "R3m", "property": "point defect", "of": {"defect": "Sb on Se's site", "site": ["Se", "3a", 0, 0, 0.8157]}, "method": {"name": "HSE06 supercell at one k-point, with the atoms held where r²SCAN+rVV10 left them after a search in PBEsol, and corrected for its size", "program": "VASP 6.6.1, with our DFT code for the band gap and the permittivities, and pydefect 0.10.1 for the correction"}, "notes": ["Only the nearest neighbours are listed, so longer bonds may be left out.", "A shallow level's depth isn't the hybrid's own, since the model takes its mass and permittivity from the study in r²SCAN.", "The remaining notes are on the crystal's structure and ground state.", "Without spin–orbit coupling, a narrow gap in r²SCAN+rVV10 of a compound of Sb, Te, Hg or Tl can be too wide as well as too narrow.", "With spin–orbit coupling a gap in r²SCAN+rVV10 is usually too narrow, so it needn't be nearer the real one than the gap without."], "caution": "Some of these results are doubtful; see the notes after them.", "values": {"host_band_gap_eV": 1.24, "stable_charges": [0, -1], "transition_levels": [{"charges": "0/-1", "above_valence_band_eV": 0.01, "below_conduction_band_eV": 1.23, "kind": "shallow acceptor"}]}, "structure": {"cell": {"a": 3.935, "c": 28.501}, "sites": [["Sc", "3a", 0, 0, 0], ["Sb", "3a", 0, 0, 0.2031], ["Se", "3a", 0, 0, 0.38], ["Se", "3a", 0, 0, 0.6077], ["Se", "3a", 0, 0, 0.8157]], "relaxed_in": "r²SCAN+rVV10", "starting_structure": "a calculated one, made by putting other elements into a structure from the Materials Project or the Crystallography Open Database and relaxing it with the learned potential PET-OMat"}, "ground_state": {"method": "r²SCAN+rVV10", "program": "our DFT code", "energy_above_hull_meV_per_atom": 41, "magnetic_order": "none"}, "notes_on_the_results": {"notes": ["Charges from +1 to −1 were calculated, in a supercell of 50 atoms whose images lie 10.4 Å apart. There, at one mean-value k-point, away from Γ, VASP relaxed ten defect structures with PBEsol, and then, with r²SCAN+rVV10, the best at each charge that the defect held. A relaxation stops, often at its first step in the second functional, once it is predicted to gain under 4 meV more in the first or 8 meV in the second, and that gain is counted. One that runs out of steps may have up to 50 meV left. The size correction (after Kumagai and Oba) uses a static permittivity of 12 to 53 by axis. Of three sites it is on the one that is lowest at a charge of −1, by 0.98 and 2.05 eV in PBEsol. Its other charges were started only there, and on another site its levels may differ.", "VASP then ran HSE06 on two of the defect's structures and on the perfect cell, with the atoms held. Those are the states that were stable in r²SCAN or might become so, and the hybrid hasn't tested any other charge. The valence-band top is the perfect cell's highest level, moved by r²SCAN's step from its k-point to the true top, and the gap of 1.2 eV is HSE06's by our DFT code. These values leave out spin–orbit coupling, which narrows the ground state's gap by 0.26 eV.", "As the Fermi level rises through the gap, the defect's charge goes from 0 to −1. (0/−1) is shallow: no deeper state of its hole was found, and a hydrogen-like model with a calculated band mass of 0.77 free-electron masses binds it by roughly 0.01 eV. No positive state was found to be stable in the gap.", "Counting from the valence-band top, the study from r²SCAN+rVV10's energies, in the same gap, has (0/−1) shallow, about 0.01 eV from the valence-band top by a hydrogen-like model.", "At a charge of −1, it has 3 Sb at 2.87 to 2.91 Å and 3 Se at 3.35 to 3.39 Å, where Se had 3 Sb at 2.75 Å, and lies 0.4 Å off the site.", "In HSE06 some of the charge is in a band at a charge of 0, so that state is left out.", "These further numbers aren't settled. A state at a charge of 0 isn't counted, since some of the charge is in a band. If it is counted, then by HSE06's own states, at 0 and −1, (0/−1) lies 0.10 eV above the valence-band top. The energy of so spread a hole depends on the cell. At its one k-point, the perfect crystal's highest filled level lies 0.26 eV below the valence-band top, and the hole gains up to 0.10 eV by exchange with itself.", "The remaining notes are on the crystal's structure and ground state.", "Another structure of this formula, one from Alexandria in space group P2_1/m, lies 14 meV per atom below the crystal."], "on_the_method": {"known_error": "This sort of defect wasn't checked systematically, but donors' levels deeper than 0.1 eV were 0.3 eV from measured ones on average, and anion vacancies' 0.5 eV."}}, "run_times": {"this_property": ["Our DFT code, r²SCAN single point, 2 runs (5 atoms): 6 s (100 k-points) and 7 s (392 k-points) on 4 vCPUs (AMD EPYC).", "Our DFT code, r²SCAN single point with band energies, 4 runs (5 atoms, 100 k-points): from 7 s (bands at 60 k-points) to 9 s (bands at 19 k-points) on 4 vCPUs (AMD EPYC), summing to 31 s.", "Our DFT code, HSE06 single point with band energies (5 atoms, 121 k-points, bands at 3 k-points): 56 s on 16 vCPUs (AMD EPYC).", "Our DFT code, r²SCAN single point with band energies (5 atoms, 169 k-points, bands at 4 k-points): 7 s on 4 vCPUs (AMD EPYC).", "Our DFT code, r²SCAN DFPT Γ-point phonons, permittivity and Born charges with their ground state (5 atoms, 242 k-points, further k-points of its own for the field's response): 38 s on 16 vCPUs (AMD EPYC).", "pydefect, finite-size charge corrections, 10 runs: 2 to 3 s each on 4 vCPUs, summing to 23 s.", "Its runs, timed or not, include those on the perfect crystal, and the semilocal search for the defect's structures."]}}